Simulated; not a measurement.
{"formula": "AuGe(PO4)2", "space_group": "C2/m", "property": "Bader charges", "method": {"name": "r²SCAN, with Bader's analysis of the density", "program": "our DFT code", "known_error": "In our tests on over 100 crystals, our DFT code's and VASP's mean charges of an element differed by 0.01 e in the median, and by about 0.3 e at most, in perchlorates, where our DFT code's match a calculation with all the electrons."}, "notes": ["Sites are numbered by element in the order of the structure's list, and are given only where an element's atoms differ by 0.05 e or more.", "A Bader charge is not an oxidation state: in a salt it's usually smaller, and in an alloy it also counts how the atoms share the space.", "Our own script averages the atoms' charges, and gives any maximum of the density on a bond between two like atoms of a non-metal or metalloid to those atoms.", "The values leave out spin–orbit coupling.", "The remaining notes are on the crystal's structure and ground state.", "r²SCAN can choose the wrong magnetic order, or give one to a crystal that really has none."], "caution": "The crystal's structure or ground state is in some doubt; see the notes after the results.", "values": {"mean_charges_e": {"Au": 1.11, "Ge": 2.7, "P": 3.9, "O": -1.45}, "charges_of_unlike_sites_e": {"O1": -1.5, "O2": -1.39, "O3": -1.46}, "mean_basin_volumes_Å3": {"Au": 20.2, "Ge": 5.7, "P": 2.8, "O": 13.9}}, "structure": {"cell": {"a": 7.953, "b": 5.13, "c": 7.109, "beta": 95.68}, "sites": [["Au", "2a", 0, 0, 0], ["Ge", "2c", 0, 0, 0.5], ["P", "4i", 0.3362, 0, 0.2901], ["O", "4i", 0.2218, 0, 0.4493], ["O", "4i", 0.2486, 0, 0.0906], ["O", "8j", 0.0478, 0.2553, 0.6898]], "relaxed_in": "r²SCAN", "starting_structure": "a calculated one from the Alexandria database"}, "ground_state": {"method": "r²SCAN", "program": "our DFT code", "energy_above_hull_meV_per_atom": 82, "magnetic_order": "antiferromagnetic"}, "notes_on_the_results": {"notes": ["The remaining notes are on the crystal's structure and ground state.", "Without a U, the gap in r²SCAN of a compound with moments on an open d shell can be several times too narrow."]}, "run_times": {"this_property": ["Our DFT code, r²SCAN single point with Bader charges (24 atoms, 144 k-points, spin-polarised): 45 s on 16 vCPUs (AMD EPYC)."]}}